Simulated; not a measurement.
{"title": "A matched pair for the selective deposition of Ru: Ru(tmm)(CO)₃, with HCOOH as the inhibitor, on Cu(111) and on SiOCH", "precursor": "Ru(tmm)(CO)₃ [tricarbonyl(trimethylenemethane)ruthenium]", "inhibitor": "HCOOH [formic acid]", "co-reactant": "H₂ [hydrogen]", "series": ["Selective deposition: Ru(tmm)(CO)₃ [tricarbonyl(trimethylenemethane)ruthenium], after each inhibitor, on two surfaces. The first is bare Cu(111), and the second is methylated amorphous SiO₂ (a model of SiOCH), with 2.8 Si–CH₃ and 1.4 OH per nm²"], "method": "Plane-wave PAW DFT, on periodic slabs. Learned potentials quenched any glass and proposed the poses and paths, and r²SCAN+rVV10 refined the lowest, so it gives the structures, bond lengths and charges. The other functionals' energies are single points on those structures, with hybrids only where the slab has a gap. A lower pose or path may exist, and only a few sorts of first reaction were searched. On a layer those were up to three sorts at what is left of the surface, and one attack on the inhibitor.", "known_errors": "Such calculations failed our test of whether they predict a measured selectivity. A kinetic rule, which we fixed beforehand, turned their energies into a call of growth on one surface, on the other, or with no selectivity. It was right for 22 of 50 published cases (44%), where always saying “no selectivity” is right for 25. Of the 25 selective cases it got 6 and had 3 backwards, and it called 9 of the other 25 selective. Where all the functionals agreed it was right for 19 of 38. On 24 further cases it got 11, as does that same guess. This tests the slabs, the energies and that rule together, and says nothing of any one energy's accuracy. The simpler comparisons of rates that are given here weren't tested themselves, and neither they nor the methods' agreement should be read as a forecast of whether or where a film grows. Each surface is one small, ideal patch, which is taken to stay as it is. A rate is that of the most reactive site that was found, however scarce, so a face with few such sites can seem as reactive as one with many. Steps, grain boundaries, dirt, later reactions, the precursor's decomposition in the gas and the growth of nuclei are left out, so a ratio of first steps' rates isn't a film's selectivity. This method's transition states missed our check against measurements: r²SCAN+rVV10 put 18 of 19, mostly of small molecules on silicon and metals, lower against the gas than experiments do, and was off by 0.38 eV on average (76% of their mean size, or 3.7 decades in a rate at 250 °C), and rev-vdW-DF2 by 0.30 eV (59%). A second check judged r²SCAN+rVV10's mean errors by pass marks that we fixed beforehand. Its measurements are mostly of small molecules, and its desorptions mostly of weakly bound ones, near 200 K. The 55 free-energy barriers to desorption from metals were 22% off, mostly too high, which passes, but is no better than guessing one value for all (rev-vdW-DF2 was 30% off, mostly too low, and misses). Without Au and Ag r²SCAN+rVV10's error is 32%, which would miss. The 31 on bare oxides and graphite were 18% off, which passes (rev-vdW-DF2 was 29% off, and misses). The 20 prefactors of desorption were 1.5 decades off, mostly too high, which only just passes, but is no better than guessing one value for all. The 16 free-energy barriers to a first reaction on metals were 26% off, mostly too low, which misses (rev-vdW-DF2 was 26% off, mostly too low, and misses). The 14 free-energy barriers to a layer's decomposition on metals were 51% off, mostly too high, which misses, and is no better than guessing one value for all (rev-vdW-DF2 was 50% off, and misses). The worst was four times too high, in a perfect layer that left its fragments no free site, and 3 more layers gave no value. The 10 chances that a precursor reacts at a collision were 4.2 decades off, too high in 8, which misses, and is no better than guessing one value for all (rev-vdW-DF2 was 4.0 decades off, too high in 8, and misses). About half of those references are our estimates from the dose that saturates a face, whereas the calculation is for its best site. The 12 chances that H₂ or CH₄ reacts at a collision with a metal were 1.6 decades off, too high in 12, which passes (rev-vdW-DF2 was 1.0 decades off, too high in 10, and passes). The 43 full layers' densities were 27% off, which misses. On metals the outcome was right for 42 of 43 molecules that react on heating, and 18 of 27 that leave whole, which misses. Another 5 of its slowest cases hadn't ended. No rate was checked for a precursor of Mo, Ru or Hf, on a native oxide, or for any precursor on a layer. The SiOCH slab may not be in its lowest form. ", "definitions": "Energies are electronic ones, in eV, with no zero-point term. A binding energy, a top and a reaction energy count from the surface and the molecule apart, and are negative where they lie lower. A reaction's top is its highest saddle, or what stands in for one, and its products may lie higher still. Its barrier is that top above the whole molecule's bound state, as it's given. No barrier was searched between that state and the gas or a path's start, so the desorption barrier is taken as the binding's size. A reaction's values are those of the site where its path was followed, and its product may lie lower at another. A table of the fastest reaction's rates takes each method's own fastest at each temperature. But on a layer each reaction's way in from the gas was followed too, and gives the top where it's the harder step. A layer's loss counts from the intact layer, with any co-reactant apart. It's that of one of the better-held molecules, so a weaker one may go sooner, and the last ones later. A method that has no value for it is given r²SCAN+rVV10's in the fates. Those and the uptakes are a freshly dosed layer's, before any co-reactant. A star marks what is bound to the surface, and ·H a molecule or ligand that has taken up a hydrogen.", "rates": {"about": "Rates are by transition-state theory, from each named method's energies on r²SCAN+rVV10's structures, with a value for each temperature. The spread is the range of the methods' logarithms. rev-vdW-DF2 and optB88-vdW are close kin, so their agreement shows little. Gases are ideal, with their translation, rigid rotation, symmetry number and spin. Calculated vibrations are r²SCAN+rVV10's harmonic ones, of the whole molecule and of the surface's light atoms that it engages. A small imaginary one counts as real, and any under 50 cm⁻¹ is raised to that. Estimated vibrations come from a rule of ours, which turns a gas's rigid motions into soft vibrations and is fitted to calculated ones, so their prefactors are only typical ones. On 919 calculated states, most of them outside that fit, it misses the free energy's thermal part by 12% on average (about 13-fold in a rate at 280 °C), and by far more with bulky ligands, so it's shifted to match a like calculated state where there is one. For a bulky precursor that is bonded or reacting on an insulator's layer, that shift instead comes from fits of ours to how tightly its structure is held, made on about 4,000 calculated states. With each face left out in turn, they miss those states' thermal part by 5% on average (about threefold in a rate at 250 °C). They're less sure in the most crowded states, and at a top that is no saddle. On a conductor's layer the same fits are used, and are less sure, since they were made on insulators. They're corrected there by half of their mean miss on the clean face, for that precursor or else for others. Every site is taken to cover 0.2 nm², to match the calculated one, to ignore its neighbours and to trap each molecule that strikes it while it's empty. Desorption follows from that by detailed balance. “At once” marks a constant over kT/h, about 10¹³ s⁻¹, where this theory fails and no spread is given. A reaction's rate is how fast an unreacted site is converted for good, if that were its only reaction. A product can fall back until its by-product leaves, or until a further step uses it up, which is assumed to take a second. Only the time that a site spends unreacted is counted, unless a reaction's note says otherwise, so a rate can exceed that step's. A layer's group that leaves as a molecule counts as lost only once it's in the gas. An H atom that splits off an arriving molecule on a metal is assumed not to return. The rate includes the wait for a molecule, so it can't exceed the collisions, and methods that all reach that limit may still differ on the barrier. Tunnelling, other conformers and a weakly bound molecule's free gliding are left out, so the spread isn't the whole error. These are single steps on an ideal face, and not rates of growth.", "celsius": [150, 250, 350], "pressures_Pa": {"precursor": 10, "inhibitor": 100, "co-reactant": 100}}, "surfaces": {"Cu(111)": {"is": "bare Cu(111)", "work_function_eV": {"r²SCAN+rVV10": 4.93}}, "SiOCH": {"is": "methylated amorphous SiO₂ (a model of SiOCH), with 2.8 Si–CH₃ and 1.4 OH per nm²", "note": "This is one patch of 1.5 nm² of one glass, whose sites differ from each other and from other patches'. It has strained small rings, and hollows about 5 Å deep. Its methyls are all on top, where a real low-k film also has them inside, and often pores.", "slab's_band_edges_from_the_vacuum_eV": {"r²SCAN+rVV10": {"highest_filled": -7.73, "lowest_empty": -1.43}, "HSE06-D3(BJ)": {"highest_filled": -8.57, "lowest_empty": -1.24}}}}, "precursor_on_the_clean_surfaces": {"Cu(111)": {"cell": "0.88 nm², 64 atoms before the gas, 4×4 k-points and 540 eV", "doubts": ["Some of these results are doubtful; see the notes after them."], "whole_molecule": {"held_by": "3 bonds between its C and the face's Cu and 3 bonds between its Ru and the face's Cu", "shortest_distances_Å": {"its C to the face's Cu": 1.97, "its Ru to the face's Cu": 2.8}, "its_most_stretched_bond": "Ru–C, by 7%", "bader_charge_of_the_bound_molecule_e": -0.49, "binding_energy_eV": {"r²SCAN+rVV10": -0.74, "rev-vdW-DF2": -0.19, "optB88-vdW": -0.2, "spread": "0.55 eV (74%)"}, "vibrations": "calculated", "desorption": {"log10_prefactor_per_second_at_250_C": 18.4, "log10_rate_constant_per_second": {"r²SCAN+rVV10": [10.4, 11.9, 12.9], "rev-vdW-DF2": ["at once", "at once", "at once"], "optB88-vdW": ["at once", "at once", "at once"]}}}, "fastest_reaction_by_r²SCAN+rVV10_at_250_C": {"equation": "Ru(tmm)(CO)₃ → Ru(tmm)(CO)₂* + CO*", "doubts": ["Its top is the highest structure on the lowest way through all that DFT's search calculated, and may be no true saddle.", "Some of these results are doubtful; see the notes after them."], "sort": "scission of its Ru–CO bond", "lengths_at_its_top_Å": {"Ru–C, parting": 2.1}, "bader_charge_of_the_gas's_atoms_at_its_end_e": -0.65, "barrier_eV": {"r²SCAN+rVV10": 0.12, "rev-vdW-DF2": 0.14, "optB88-vdW": 0.16, "spread": "0.04 eV (33%)"}, "top_eV": {"r²SCAN+rVV10": -0.62, "rev-vdW-DF2": -0.05, "optB88-vdW": -0.04, "spread": "0.58 eV (94%)"}, "reaction_energy_eV": {"r²SCAN+rVV10": -1.67, "rev-vdW-DF2": -1.08, "optB88-vdW": -1.12, "spread": "0.59 eV (35%)"}, "vibrations": "calculated", "log10_prefactor_per_second_at_250_C": 13.4, "notes_on_the_results": {"doubts": ["An approximate top stands in for its transition state, so its rate is rough. By r²SCAN+rVV10 at 250 °C its product mostly falls back, so its rate rests on the assumed further step, and would be higher if that is quicker, as when its parts move apart on the metal or one of them desorbs."]}}, "other_reactions": [{"equation": "Ru(tmm)(CO)₃ → Ru(CO)₃* + tmm*", "doubts": ["Some of these results are doubtful; see the notes after them."], "r²SCAN+rVV10": {"reaction_energy_eV": -1.66}, "notes_on_the_results": {"doubts": ["At 250 °C its product mostly falls back.", "One of its bonds parts where no saddle was located, so its saddle is that of another stage.", "Its saddle is very loose, or another motion's.", "On its path the molecule comes near its periodic image, so the values include that contact."]}}, {"equation": "Ru(tmm)(CO)₃ → C₇H₅O₃Ru* + H*, by C–H scission", "r²SCAN+rVV10": {"reaction_energy_eV": -0.54}}], "notes_on_the_results": {"doubts": ["The lowest pose, at -1.38 eV in r²SCAN+rVV10, has one of the molecule's own bonds open. It isn't taken as the bound molecule, as a reaction's path opens such a bond on its way. That can be easy, and a molecule that settles in that pose is held more firmly, and may face higher barriers, than is given."]}}, "SiOCH": {"whole_molecule": {"held_by": "1 hydrogen bond between its O and the face's H", "shortest_distances_Å": {"its O to the face's H": 2.1}, "bader_charge_of_the_bound_molecule_e": 0.0, "binding_energy_eV": {"r²SCAN+rVV10": -0.62, "rev-vdW-DF2": -0.55, "optB88-vdW": -0.78, "HSE06-D3(BJ)": -0.7, "ωB97M-V": -0.64, "spread": "0.23 eV (37%)"}, "vibrations": "calculated", "desorption": {"log10_prefactor_per_second_at_250_C": 17.4, "log10_rate_constant_per_second": {"r²SCAN+rVV10": [11.4, 12.6, "at once"], "rev-vdW-DF2": [12.3, "at once", "at once"], "optB88-vdW": [9.5, 11.0, 12.0], "HSE06-D3(BJ)": [10.5, 11.8, 12.7], "ωB97M-V": [11.2, 12.4, "at once"], "spread": [2.8, null, null]}}}, "fastest_reaction_by_r²SCAN+rVV10_at_250_C": {"equation": "O–H* + Ru(tmm)(CO)₃ → O–Ru(CO)₃(tmm·H)*", "doubts": ["Some of these results are doubtful; see the notes after them."], "sort": "addition of the face's O–H to its tmm ligand and its Ru", "lengths_at_its_top_Å": {"O–H, parting": 0.99, "H–C, forming": 1.87, "Ru–O, forming": 2.7}, "bader_charge_of_the_gas's_atoms_at_its_end_e": 0.73, "barrier_eV": {"r²SCAN+rVV10": 1.07, "rev-vdW-DF2": 1.01, "optB88-vdW": 1.0, "HSE06-D3(BJ)": 1.14, "ωB97M-V": 1.27, "spread": "0.27 eV (25%)"}, "top_eV": {"r²SCAN+rVV10": 0.46, "rev-vdW-DF2": 0.47, "optB88-vdW": 0.22, "HSE06-D3(BJ)": 0.44, "ωB97M-V": 0.63, "spread": "0.41 eV (89%)"}, "reaction_energy_eV": {"r²SCAN+rVV10": -0.94, "rev-vdW-DF2": -0.77, "optB88-vdW": -1.09, "HSE06-D3(BJ)": -0.95, "ωB97M-V": -1.05, "spread": "0.32 eV (34%)"}, "vibrations": "calculated", "log10_prefactor_per_second_at_250_C": 13.0, "notes_on_the_results": {"doubts": ["By r²SCAN+rVV10 at 250 °C its product mostly falls back, so its rate rests on the assumed further step, and would be higher if that is quicker.", "Its saddle is very loose, or another motion's.", "Its reaction energy is that of a lower form of the product, to which no way was calculated."]}}, "other_reactions": [{"equation": "Ru(tmm)(CO)₃ → Ru(tmm)(CO)₂* + CO", "r²SCAN+rVV10": {"reaction_energy_with_the_by_product_in_the_gas_eV": 1.17}}]}}, "inhibitor_on_the_clean_surfaces": {"Cu(111)": {"cell": "0.88 nm², 64 atoms before the gas, 4×4 k-points and 540 eV", "whole_molecule": {"held_by": "1 bond between its O and the face's Cu", "shortest_distances_Å": {"its O to the face's Cu": 2.12}, "bader_charge_of_the_bound_molecule_e": -0.05, "binding_energy_eV": {"r²SCAN+rVV10": -0.6, "rev-vdW-DF2": -0.4, "optB88-vdW": -0.45, "spread": "0.20 eV (33%)"}, "vibrations": "calculated", "desorption": {"log10_prefactor_per_second_at_250_C": 16.0, "log10_rate_constant_per_second": {"r²SCAN+rVV10": [9.8, 11.0, 11.8], "rev-vdW-DF2": [12.1, 12.8, "at once"], "optB88-vdW": [11.5, 12.4, 13.0], "spread": [2.3, 1.8, null]}}}, "fastest_reaction_by_r²SCAN+rVV10_at_250_C": {"equation": "HCOOH → O₂CH* + H*, by O–H scission", "doubts": ["Some of these results are doubtful; see the notes after them."], "sort": "scission of its O–H bond", "lengths_at_its_top_Å": {"O–H, parting": 1.49}, "bader_charge_of_the_gas's_atoms_at_its_end_e": -0.96, "barrier_eV": {"r²SCAN+rVV10": 0.6, "rev-vdW-DF2": 0.63, "optB88-vdW": 0.65, "spread": "0.05 eV (8%)"}, "vibrations": "calculated", "log10_prefactor_per_second_at_250_C": 12.9, "notes_on_the_results": {"doubts": ["By r²SCAN+rVV10 at 250 °C its H could return within a second, so its rate holds only if that H is carried off."]}}, "log10_rate_of_the_fastest_reaction_per_site_per_second": {"r²SCAN+rVV10": [3.7, 3.4, 3.2], "rev-vdW-DF2": [1.0, 1.2, 1.4], "optB88-vdW": [1.3, 1.5, 1.6], "spread": [2.7, 2.2, 1.8]}, "other_reactions": [{"equation": "HCOOH → CHO₂* + H*, by C–H scission"}]}, "SiOCH": {"whole_molecule": {"held_by": "1 hydrogen bond between its O and the face's H and 1 hydrogen bond between its H and the face's O", "shortest_distances_Å": {"its O to the face's H": 1.8, "its H to the face's O": 2.13}, "bader_charge_of_the_bound_molecule_e": 0.01, "binding_energy_eV": {"r²SCAN+rVV10": -0.79, "rev-vdW-DF2": -0.73, "optB88-vdW": -0.85, "HSE06-D3(BJ)": -0.77, "ωB97M-V": -0.77, "spread": "0.12 eV (15%)"}, "vibrations": "calculated", "desorption": {"log10_prefactor_per_second_at_250_C": 16.6, "log10_rate_constant_per_second": {"r²SCAN+rVV10": [8.5, 10.0, 11.1], "rev-vdW-DF2": [9.2, 10.6, 11.6], "optB88-vdW": [7.7, 9.4, 10.6], "HSE06-D3(BJ)": [8.6, 10.2, 11.2], "ωB97M-V": [8.7, 10.2, 11.2], "spread": [1.5, 1.2, 1.0]}}}, "fastest_reaction_by_r²SCAN+rVV10_at_250_C": {"equation": "OH* + HCOOH → O₂CH* + H₂O", "doubts": ["Some of these results are doubtful; see the notes after them."], "sort": "condensation of its O–H with the face's O–H group", "lengths_at_its_top_Å": {"O–H, parting": 1.17, "Si–O, parting": 1.78, "H–O, forming": 1.23, "Si–O, forming": 1.88}, "barrier_eV": {"r²SCAN+rVV10": 0.93, "rev-vdW-DF2": 0.97, "optB88-vdW": 1.03, "HSE06-D3(BJ)": 1.03, "ωB97M-V": 1.04, "spread": "0.11 eV (12%)"}, "reaction_energy_with_the_by_product_in_the_gas_eV": {"r²SCAN+rVV10": 0.07, "rev-vdW-DF2": 0.12, "optB88-vdW": 0.05, "HSE06-D3(BJ)": 0.09, "ωB97M-V": 0.03, "spread": "0.09 eV"}, "desorption_barrier_of_the_by_product_eV": {"r²SCAN+rVV10": 0.39, "rev-vdW-DF2": 0.32, "optB88-vdW": 0.38, "HSE06-D3(BJ)": 0.34, "ωB97M-V": 0.37, "spread": "0.07 eV (18%)"}, "vibrations": "calculated", "log10_prefactor_per_second_at_250_C": 11.4, "notes_on_the_results": {"doubts": ["One of its bonds parts where no saddle was located, so its saddle is that of another stage."]}}, "log10_rate_of_the_fastest_reaction_per_site_per_second": {"r²SCAN+rVV10": [-1.6, -1.3, -1.1], "rev-vdW-DF2": [-2.7, -2.2, -1.8], "optB88-vdW": [-2.1, -1.7, -1.4], "HSE06-D3(BJ)": [-3.0, -2.4, -2.0], "ωB97M-V": [-3.2, -2.6, -2.1], "spread": [1.6, 1.3, 1.0]}, "other_reactions": [{"equation": "HCOOH → O₂CH* + H*, by O–H scission, opening one of the face's Si–O bonds", "notes_on_the_results": {"doubts": ["At 250 °C its product mostly falls back."]}}, {"equation": "HCOOH → CH₂O₂(CH₃)*, with what it took from the face in brackets"}]}}, "inhibitor_layers": {"Cu(111)": {"form": "a layer of CHO₂ from HCOOH, held by O–Cu bonds (HCOOH → CHO₂* + ½ H₂)", "molecules_in_the_cell": 10, "molecules_per_nm2": 6.7, "height_Å": 3.6, "bonds_to_the_face": {"O–Cu": {"for_each_molecule": 2.6, "mean_Å": 2.06}}, "share_of_the_face_hidden_from_above": 0.92, "widest_opening_from_above_Å": 0.9, "widest_opening_with_one_missing_Å": 3.0, "energy_of_adding_the_first_eV": {"r²SCAN+rVV10": -0.81, "rev-vdW-DF2": -0.52, "optB88-vdW": -0.62, "spread": "0.29 eV (36%)"}, "loss_by_heat": {"equation": "CHO₂* → H* + CO₂", "doubts": ["Some of these results are doubtful; see the notes after them."], "top_eV": {"r²SCAN+rVV10": 0.96, "rev-vdW-DF2": 0.86, "optB88-vdW": 0.91, "spread": "0.10 eV (10%)"}, "reaction_energy_with_the_by_product_in_the_gas_eV": {"r²SCAN+rVV10": 0.66, "rev-vdW-DF2": 0.36, "optB88-vdW": 0.49, "spread": "0.30 eV (45%)"}, "vibrations": "calculated", "log10_rate_per_molecule_per_second": {"r²SCAN+rVV10": [3.9, 5.8, 7.1], "rev-vdW-DF2": [5.1, 6.8, 7.9], "optB88-vdW": [4.6, 6.3, 7.5], "spread": [1.2, 1.0, 0.8]}, "notes_on_the_results": {"doubts": ["A stretch of its way has no located saddle, and a higher one may lie there."]}}}, "SiOCH": {"form": "a layer of CHO₂ from HCOOH, held by O–Si bonds, in place of some of the face's OH (HCOOH + OH* → CHO₂* + H₂O)", "doubts": ["Some of these results are doubtful; see the notes after them."], "molecules_in_the_cell": 2, "molecules_per_nm2": 1.4, "height_Å": 1.1, "bonds_to_the_face": {"O–Si": {"for_each_molecule": 1.0, "mean_Å": 1.68}}, "share_of_the_face_hidden_from_above": 0.18, "widest_opening_from_above_Å": 9.2, "widest_opening_with_one_missing_Å": 12.3, "energy_of_adding_the_first_eV": {"r²SCAN+rVV10": 0.07, "rev-vdW-DF2": 0.12, "optB88-vdW": 0.05, "HSE06-D3(BJ)": 0.08, "ωB97M-V": 0.03, "spread": "0.09 eV"}, "loss_by_H₂": {"equation": "CHO₂* + H₂ → HCOOH + H*", "doubts": ["Some of these results are doubtful; see the notes after them."], "top_eV": {"r²SCAN+rVV10": 1.74, "rev-vdW-DF2": 1.68, "optB88-vdW": 1.76, "HSE06-D3(BJ)": 1.72, "ωB97M-V": 1.94, "spread": "0.26 eV (15%)"}, "reaction_energy_with_the_by_product_in_the_gas_eV": {"r²SCAN+rVV10": 1.05, "rev-vdW-DF2": 0.9, "optB88-vdW": 1.02, "HSE06-D3(BJ)": 0.89, "ωB97M-V": 1.02, "spread": "0.16 eV (15%)"}, "vibrations": "calculated", "log10_rate_per_molecule_per_second": {"r²SCAN+rVV10": [-18.5, -14.4, -11.6], "rev-vdW-DF2": [-17.9, -13.9, -11.2], "optB88-vdW": [-18.7, -14.6, -11.8], "HSE06-D3(BJ)": [-18.3, -14.2, -11.5], "ωB97M-V": [-20.9, -16.3, -13.2], "spread": [3.0, 2.4, 2.0]}, "notes_on_the_results": {"doubts": ["The layer is crowded, in that its weakest molecule gains 0.4 eV less than a lone one in r²SCAN+rVV10. Any one molecule's loss can relieve that, so a fast loss may only thin the layer."]}}, "notes_on_the_results": {"doubts": ["The layer that we call full hides 18% of the face, not counting the face's own groups, and has an opening 9.2 Å wide. Molecules in another form might fill that.", "At 200 °C, with the inhibitor at 100 Pa and what it gives off at 0.1 Pa, this layer's free energy is about 0.3 eV a cell above that of a layer of 1 molecule, by r²SCAN+rVV10 and a lone molecule's thermal terms. So it would fill only with more of the inhibitor, or less of that gas."]}}}, "precursor_on_a_full_layer": {"Cu(111)": {"note": "These take the layer as given, though r²SCAN+rVV10 doesn't show it to stay at 150 or 250 or 350 °C.", "cell": "1.48 nm², with 148 atoms in the slab and its layer, 2×2 k-points and a cutoff of 540 eV", "not_searched": ["The clean face's reaction Ru(tmm)(CO)₃ → C₇H₅O₃Ru* + H*, by C–H scission wasn't searched here.", "The products of scission of its Ru–tmm bond didn't keep their bonds as DFT relaxed them."], "whole_molecule": {"held_by": "no bond or hydrogen bond, going by distances", "shortest_distances_Å": {"its H to an inhibitor's O": 2.41}, "height_of_its_Ru_above_the_undisturbed_layer's_highest_heavy_atom_Å": 3.9, "bader_charge_of_the_bound_molecule_e": -0.01, "binding_energy_eV": {"r²SCAN+rVV10": -0.55, "rev-vdW-DF2": -0.44, "optB88-vdW": -0.62, "spread": "0.18 eV (33%)"}, "vibrations": "estimated", "desorption": {"log10_rate_constant_per_second": {"r²SCAN+rVV10": [12.3, "at once", "at once"], "rev-vdW-DF2": ["at once", "at once", "at once"], "optB88-vdW": [11.5, 12.7, "at once"]}}}, "fastest_reaction_by_r²SCAN+rVV10_at_250_C": {"equation": "[CHO₂]* + Ru(tmm)(CO)₃ → [CHO₂]Ru(tmm)(CO)₂* + CO, where the inhibitor's group is in square brackets", "doubts": ["Some of these results are doubtful; see the notes after them."], "sort": "an attack at a lone pair of the inhibitor's O", "lengths_at_its_top_Å": {"Ru–C, parting": 2.65, "Ru–O, forming": 2.59}, "barrier_eV": {"r²SCAN+rVV10": 1.85, "rev-vdW-DF2": 1.75, "optB88-vdW": 1.68, "spread": "0.17 eV (9%)"}, "top_eV": {"r²SCAN+rVV10": 1.3, "rev-vdW-DF2": 1.32, "optB88-vdW": 1.06, "spread": "0.26 eV (20%)"}, "reaction_energy_with_the_by_product_in_the_gas_eV": {"r²SCAN+rVV10": 0.89, "rev-vdW-DF2": 0.91, "optB88-vdW": 0.7, "spread": "0.21 eV (24%)"}, "desorption_barrier_of_the_by_product_eV": {"r²SCAN+rVV10": 0.21, "rev-vdW-DF2": 0.17, "optB88-vdW": 0.25, "spread": "0.08 eV (38%)"}, "vibrations": "estimated", "log10_prefactor_per_second_at_250_C": 13.7, "notes_on_the_results": {"doubts": ["Its saddle wasn't followed down to the reactants and the products."]}}, "log10_rate_of_the_fastest_reaction_per_site_per_second": {"r²SCAN+rVV10": [-15.7, -12.7, -10.6], "rev-vdW-DF2": [-15.9, -12.9, -10.8], "optB88-vdW": [-12.8, -10.4, -8.7], "spread": [3.1, 2.5, 2.1]}}, "SiOCH": {"not_searched": ["The layer leaves no site for addition of the face's O–H to its tmm ligand and its Ru."], "whole_molecule": {"held_by": "no bond or hydrogen bond, going by distances", "shortest_distances_Å": {"its Ru to the face's H": 3.15}, "height_of_its_Ru_above_the_undisturbed_layer's_highest_heavy_atom_Å": 1.0, "bader_charge_of_the_bound_molecule_e": 0.01, "binding_energy_eV": {"r²SCAN+rVV10": -0.52, "rev-vdW-DF2": -0.42, "optB88-vdW": -0.66, "HSE06-D3(BJ)": -0.57, "ωB97M-V": -0.56, "spread": "0.24 eV (46%)"}, "vibrations": "estimated", "desorption": {"log10_rate_constant_per_second": {"r²SCAN+rVV10": [12.7, "at once", "at once"], "rev-vdW-DF2": ["at once", "at once", "at once"], "optB88-vdW": [11.1, 12.3, "at once"], "HSE06-D3(BJ)": [12.1, "at once", "at once"], "ωB97M-V": [12.2, "at once", "at once"]}}}, "fastest_reaction_by_r²SCAN+rVV10_at_250_C": {"equation": "Ru(tmm)(CO)₃ → Ru(tmm)(CO)₂* + CO", "doubts": ["Some of these results are doubtful; see the notes after them."], "sort": "loss of its CO to the gas", "lengths_at_its_top_Å": {"Ru–C, parting": 2.75, "Ru–O, forming": 2.7}, "barrier_eV": {"r²SCAN+rVV10": 1.78, "rev-vdW-DF2": 1.74, "optB88-vdW": 1.68, "HSE06-D3(BJ)": 1.79, "ωB97M-V": 1.63, "spread": "0.16 eV (9%)"}, "top_eV": {"r²SCAN+rVV10": 1.26, "rev-vdW-DF2": 1.33, "optB88-vdW": 1.02, "HSE06-D3(BJ)": 1.22, "ωB97M-V": 1.06, "spread": "0.31 eV (25%)"}, "reaction_energy_with_the_by_product_in_the_gas_eV": {"r²SCAN+rVV10": 1.17, "rev-vdW-DF2": 1.24, "optB88-vdW": 0.99, "HSE06-D3(BJ)": 1.09, "ωB97M-V": 0.82, "spread": "0.42 eV (36%)"}, "desorption_barrier_of_the_by_product_eV": {"r²SCAN+rVV10": 0.22, "rev-vdW-DF2": 0.2, "optB88-vdW": 0.31, "HSE06-D3(BJ)": 0.25, "ωB97M-V": 0.23, "spread": "0.11 eV (50%)"}, "vibrations": "estimated", "log10_prefactor_per_second_at_250_C": 13.3, "notes_on_the_results": {"doubts": ["Its saddle wasn't followed down to the reactants and the products."]}}, "log10_rate_of_the_fastest_reaction_per_site_per_second": {"r²SCAN+rVV10": [-16.1, -13.1, -11.0], "rev-vdW-DF2": [-16.9, -13.7, -11.5], "optB88-vdW": [-13.2, -10.8, -9.1], "HSE06-D3(BJ)": [-15.6, -12.7, -10.7], "ωB97M-V": [-13.7, -11.2, -9.4], "spread": [3.7, 2.9, 2.4]}, "other_reactions": [{"equation": "[CHO₂]* + Ru(tmm)(CO)₃ → [CHO₂]Ru(tmm)(CO)₂* + CO, where the inhibitor's group is in square brackets", "doubts": ["Some of these results are doubtful; see the notes after them."], "r²SCAN+rVV10": {"reaction_energy_with_the_by_product_in_the_gas_eV": 1.15}, "notes_on_the_results": {"doubts": ["Its saddle wasn't followed down to the reactants and the products."]}}]}}, "precursor_on_a_layer_with_one_molecule_missing": {"Cu(111)": {"note": "These take the layer as given, though r²SCAN+rVV10 doesn't show it to stay at 150 or 250 or 350 °C.", "cell": "1.48 nm², with 144 atoms in the slab and its layer, 2×2 k-points and a cutoff of 540 eV", "not_searched": ["The clean face's reaction Ru(tmm)(CO)₃ → C₇H₅O₃Ru* + H*, by C–H scission wasn't searched here.", "The products of scission of its Ru–tmm bond didn't keep their bonds as DFT relaxed them."], "whole_molecule": {"held_by": "no bond or hydrogen bond, going by distances", "shortest_distances_Å": {"its H to the face's Cu": 2.8}, "height_of_its_Ru_above_the_undisturbed_layer's_highest_heavy_atom_Å": 2.8, "bader_charge_of_the_bound_molecule_e": 0.0, "binding_energy_eV": {"r²SCAN+rVV10": -0.79, "rev-vdW-DF2": -0.64, "optB88-vdW": -0.89, "spread": "0.25 eV (32%)"}, "vibrations": "estimated", "desorption": {"log10_prefactor_per_second_at_250_C": 17.6, "log10_rate_constant_per_second": {"r²SCAN+rVV10": [9.5, 12.1], "rev-vdW-DF2": [11.2, 12.5, "at once"], "optB88-vdW": [8.3, 10.1, 11.3]}}}, "fastest_reaction_by_r²SCAN+rVV10_at_250_C": {"equation": "[CHO₂]* + Ru(tmm)(CO)₃ → [CHO₂]Ru(tmm)(CO)₂* + CO, where the inhibitor's group is in square brackets", "sort": "an attack at a lone pair of the inhibitor's O", "lengths_at_its_top_Å": {"Ru–C, parting": 2.57, "Ru–O, forming": 2.68}, "barrier_eV": {"r²SCAN+rVV10": 1.58, "rev-vdW-DF2": 1.68, "optB88-vdW": 1.62, "spread": "0.10 eV (6%)"}, "reaction_energy_with_the_by_product_in_the_gas_eV": {"r²SCAN+rVV10": 0.97, "rev-vdW-DF2": 0.98, "optB88-vdW": 0.73, "spread": "0.25 eV (26%)"}, "desorption_barrier_of_the_by_product_eV": {"r²SCAN+rVV10": 1.02, "rev-vdW-DF2": 0.84, "optB88-vdW": 0.77, "spread": "0.25 eV (25%)"}, "vibrations": "estimated", "log10_prefactor_per_second_at_250_C": 12.4}, "log10_rate_of_the_fastest_reaction_per_site_per_second": {"r²SCAN+rVV10": [-9.1, -7.8], "rev-vdW-DF2": [-14.0, -11.5, -9.9], "optB88-vdW": [-10.3, -8.6, -7.4]}}, "SiOCH": {"whole_molecule": {"held_by": "no bond or hydrogen bond, going by distances", "shortest_distances_Å": {"its H to the face's Si": 3.04}, "height_of_its_Ru_above_the_undisturbed_layer's_highest_heavy_atom_Å": 2.2, "bader_charge_of_the_bound_molecule_e": 0.0, "binding_energy_eV": {"r²SCAN+rVV10": -0.54, "rev-vdW-DF2": -0.45, "optB88-vdW": -0.67, "HSE06-D3(BJ)": -0.59, "ωB97M-V": -0.57, "spread": "0.22 eV (41%)"}, "vibrations": "estimated", "desorption": {"log10_rate_constant_per_second": {"r²SCAN+rVV10": [12.5, "at once", "at once"], "rev-vdW-DF2": ["at once", "at once", "at once"], "optB88-vdW": [10.8, 12.2, 13.0], "HSE06-D3(BJ)": [11.8, 12.9, "at once"], "ωB97M-V": [12.1, "at once", "at once"]}}}, "fastest_reaction_by_r²SCAN+rVV10_at_250_C": {"equation": "Ru(tmm)(CO)₃ → Ru(tmm)(CO)₂* + CO", "doubts": ["Some of these results are doubtful; see the notes after them."], "sort": "loss of its CO to the gas", "lengths_at_its_top_Å": {"Ru–C, parting": 2.79, "Ru–O, forming": 2.7}, "barrier_eV": {"r²SCAN+rVV10": 1.8, "rev-vdW-DF2": 1.78, "optB88-vdW": 1.71, "HSE06-D3(BJ)": 1.81, "ωB97M-V": 1.65, "spread": "0.16 eV (9%)"}, "reaction_energy_with_the_by_product_in_the_gas_eV": {"r²SCAN+rVV10": 1.18, "rev-vdW-DF2": 1.25, "optB88-vdW": 1.02, "HSE06-D3(BJ)": 1.1, "ωB97M-V": 0.85, "spread": "0.40 eV (34%)"}, "desorption_barrier_of_the_by_product_eV": {"r²SCAN+rVV10": 0.22, "rev-vdW-DF2": 0.21, "optB88-vdW": 0.32, "HSE06-D3(BJ)": 0.27, "ωB97M-V": 0.25, "spread": "0.11 eV (50%)"}, "vibrations": "estimated", "log10_prefactor_per_second_at_250_C": 13.3, "notes_on_the_results": {"doubts": ["Its saddle wasn't followed down to the reactants and the products."]}}, "log10_rate_of_the_fastest_reaction_per_site_per_second": {"r²SCAN+rVV10": [-16.1, -13.1, -11.0], "rev-vdW-DF2": [-16.9, -13.7, -11.6], "optB88-vdW": [-13.4, -10.9, -9.2], "HSE06-D3(BJ)": [-15.6, -12.7, -10.7], "ωB97M-V": [-13.8, -11.3, -9.5], "spread": [3.5, 2.8, 2.4]}, "other_reactions": [{"equation": "O–H* + Ru(tmm)(CO)₃ → O–Ru(CO)₃(tmm·H)*", "r²SCAN+rVV10": {"reaction_energy_eV": 1.08}, "notes_on_the_results": {"doubts": ["At 250 °C its product mostly falls back."]}}]}}, "comparison": {"about": "These are calculated steps on ideal slabs, and no forecast of whether or where a film grows, even where the methods agree. A rule that we built on such steps called 22 of 50 published cases of selective deposition rightly (44%), where always saying “no selectivity” gets 25. What follows comes from the same states as the rates above. The precursor's uptake is how often an empty site gains it for at least a second. Where the bound molecule stays that long, every collision is assumed to count, less any that a calculated saddle before that state turns back. Otherwise it's the collisions times the chance of its likeliest reaction that leaves its central atom there. It has a range where a product can fall back or carry that atom off, or where the whole molecule, if it ignored its neighbours, would fill most sites but leaves within a second, as the further step that uses that state up takes a second or no time. Where r²SCAN+rVV10 has a by-product leave within that second, its calculated exit is the further step, and gives no range. By our own criterion the inhibitor stays where a lone molecule takes the layer's form within 100 s at 100 Pa, and then can't return to the gas within a second. A form that loses an H to a metal, or an acidic one to a bare metallic nitride's N or a metal's adsorbed O (whose hop to the metal is assumed), stays instead unless it's over 0.2 eV uphill in free energy, with that H adsorbed or gone as H₂ at 0.1 Pa, and always where we lack the H's energy. The layer is then taken to be complete, unless heat removes one of its molecules, or takes one over the top of a scission on a metal (other than a β hydrogen's), within a second, which may only thin it, and the precursor then has no rate. Nor has it where a form that wouldn't last crosses such a top, or loses one of two fragments other than H, sooner than it returns to the gas. Otherwise, where no form stays the surface is taken to be clean, though a few molecules may still break there, and where only another form does, whose layer wasn't calculated, the precursor has no rate. A layer is full by our own cut-off on what a further molecule gains, and a missing molecule's site is as it was before the inhibitor came. Further bonds, cross-links and reactions of a molecule's leftover ligands are left out, and only a few sorts of loss were searched. A form that has given off a by-product is assumed not to return, though on a hydroxylated oxide it might, by taking a neighbouring OH's proton.", "the_inhibitor's_fate": {"Cu(111)": {"r²SCAN+rVV10": ["thins or decomposes", "thins or decomposes", "thins or decomposes"], "rev-vdW-DF2": ["thins or decomposes", "thins or decomposes", "thins or decomposes"], "optB88-vdW": ["thins or decomposes", "thins or decomposes", "thins or decomposes"]}, "SiOCH": {"note": "These leave out its decomposition, which has no calculated rate.", "r²SCAN+rVV10": ["stays but may not fill its layer", "stays but may not fill its layer", "stays but may not fill its layer"], "rev-vdW-DF2": ["reacts too slowly to stay", "reacts too slowly to stay", "stays but may not fill its layer"], "optB88-vdW": ["reacts too slowly to stay", "stays but may not fill its layer", "stays but may not fill its layer"], "HSE06-D3(BJ)": ["reacts too slowly to stay", "reacts too slowly to stay", "reacts too slowly to stay"], "ωB97M-V": ["reacts too slowly to stay", "reacts too slowly to stay", "reacts too slowly to stay"]}}, "log10_of_the_precursor's_uptake_on_Cu(111)_over_that_on_SiOCH": {"without the inhibitor": {"r²SCAN+rVV10": [10.9, "8.8 to 10.2", "5.8 to 11.0"], "rev-vdW-DF2": [6.0, "2.7 to 7.3", "0.8 to 8.3"], "optB88-vdW": ["3.1 to 5.0", "0.7 to 5.3", "-1.4 to 6.6"], "spread": [7.8, 8.1, 7.2]}}, "at_250_C": {"the inhibitor": "By r²SCAN+rVV10, on Cu(111) the inhibitor thins or decomposes, and on SiOCH it stays but may not fill its layer. On Cu(111) the layer's form lasts only if the H that it loses is carried off. On Cu(111) heat removes a better-held molecule of the layer in very roughly 10^-6 s (CHO₂* → H* + CO₂, +0.7 eV). What that leaves can differ from the calculated gap. On SiOCH the full layer's free energy is about 0.3 eV a cell above that of 1 of its 2 molecules, with its by-product at 0.1 Pa, so it may not fill. On SiOCH the layer that we call full hides only 18% of the face, not counting any groups of the face's own. On SiOCH no rate is given for the layer's loss by heat. By rev-vdW-DF2, HSE06-D3(BJ) and ωB97M-V, on SiOCH it reacts too slowly to stay.", "without the inhibitor": "By r²SCAN+rVV10, on Cu(111) the precursor is taken up by reacting (Ru(tmm)(CO)₃ → Ru(tmm)(CO)₂* + CO*), at very roughly 10^3 s⁻¹, or at about 10^4 s⁻¹ if the product of another path (Ru(tmm)(CO)₃ → Ru(CO)₃* + tmm*), which can fall back, is used up at once. On Cu(111) the top is approximate, so the rate is rough. On SiOCH the precursor is taken up by reacting (O–H* + Ru(tmm)(CO)₃ → O–Ru(CO)₃(tmm·H)*), at about 10^-6 s⁻¹. On SiOCH that reaction may have an easier way than the one that is given, so the rate may be too low. Its calculated uptake is at least tenfold faster on Cu(111) by r²SCAN+rVV10 and rev-vdW-DF2, but left undecided between the two by optB88-vdW."}}}